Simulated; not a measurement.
{"formula": "MoNi12Zn3", "space_group": "P4/mmm", "property": "relaxed structure and formation energy", "method": {"name": "r²SCAN", "program": "dft", "known_error": "On magnetic metals in our tests, it missed measured formation enthalpies by 0.08 eV per atom and volumes by 2% on average. Its competing phases and elements may have used any of our builds. Put on one zero, their energies agreed within 0.13 meV per atom in nine of ten, but about one magnetic run in fifty ended in another state."}, "notes": ["A learned potential took the relaxation's first steps, and DFT finished it. No distortion of lower symmetry was looked for, except any that an order of spins or orbitals brings, so the crystal may be unstable against one.", "The hull is built from a list of measured and predicted phases of these elements, in the same method. Most of those were relaxed by a learned potential and then loosely by DFT, which in a few left the potential's cell as it was.", "In our tests the cohesive energies of 22 transition metals missed by 0.4 eV per atom on average, and a compound carries its elements' errors in proportion.", "The states at the Fermi level are averaged over about 0.1 eV.", "A label such as Ni1 counts that element's sites, in the structure's order.", "The formation energy is relative to bcc Mo, ferromagnetic fcc Ni and hcp Zn.", "Our list of phases has no other structure of this formula, so none was compared.", "r²SCAN can give a metal moments that are too large, or that the real one lacks, and can choose the wrong order."], "caution": "Some of these results are doubtful; see the notes after them.", "structure": {"cell": {"a": 3.552, "c": 14.129}, "sites": [["Mo", "1a", 0, 0, 0], ["Ni", "1c", 0.5, 0.5, 0], ["Ni", "1d", 0.5, 0.5, 0.5], ["Ni", "2h", 0.5, 0.5, 0.251], ["Ni", "4i", 0, 0.5, 0.1253], ["Ni", "4i", 0, 0.5, 0.3757], ["Zn", "1b", 0, 0, 0.5], ["Zn", "2g", 0, 0, 0.253]], "relaxed_in": "r²SCAN", "before_relaxation": {"source": "a calculated one from the Alexandria database", "space_group": "P4/mmm", "cell": {"a": 3.592, "c": 14.346}, "sites": [["Mo", "1a", 0, 0, 0], ["Ni", "1c", 0.5, 0.5, 0], ["Ni", "1d", 0.5, 0.5, 0.5], ["Ni", "2h", 0.5, 0.5, 0.251], ["Ni", "4i", 0, 0.5, 0.1246], ["Ni", "4i", 0, 0.5, 0.3756], ["Zn", "1b", 0, 0, 0.5], ["Zn", "2g", 0, 0, 0.2527]]}}, "values": {"formation_energy_eV_per_atom": -0.105, "energy_above_hull_meV_per_atom": 12, "cohesive_energy_eV_per_atom": 4.22, "band_gap_eV": 0.0, "states_at_fermi_level_per_eV_per_atom": 0.61, "unenhanced_sommerfeld_coefficient_mJ_per_K2_per_mol_of_atoms": 1.43, "density_g_per_cm3": 9.28, "volume_Å3_per_atom": 11.14, "magnetic_order": "antiferromagnetic", "kind_of_order_is_decided_in_this_method": false, "net_moment_μB_per_formula_unit": 0.0, "dimensions_of_bonding": 3, "is_polar": false, "nearest_neighbours_Å": {"Ni–Zn": 2.48, "Ni–Ni": 2.5, "Mo–Ni": 2.51}, "neighbours": {"Mo": "12 Ni at 2.51 Å [cuboctahedron]", "Ni1": "8 Ni at 2.51 Å and 4 Mo at 2.51 Å [cuboctahedron]", "Ni2, Ni3 and Ni5": "8 Ni at 2.50 to 2.51 Å and 4 Zn at 2.48 to 2.51 Å [cuboctahedron]", "Ni4": "2 Mo at 2.51 Å, 8 Ni at 2.51 Å and 2 Zn at 2.53 Å [cuboctahedron]", "Zn1 and Zn2": "12 Ni at 2.48 to 2.53 Å [cuboctahedron]"}, "shortest_distances_of_other_pairs_Å": {"Zn–Zn": 3.49, "Mo–Mo": 3.55, "Mo–Zn": 3.57}, "lowest_mixture_of_other_formulas": [{"formula": "MoNi6Zn", "space_group": "P4/mmm", "share_of_atoms": 0.5, "formation_energy_eV_per_atom": -0.106, "structure_is_from": "OQMD"}, {"formula": "NiZn", "space_group": "P4/mmm", "share_of_atoms": 0.25, "formation_energy_eV_per_atom": -0.254, "structure_is_from": "the Materials Project"}, {"formula": "Ni", "share_of_atoms": 0.25}], "energy_above_that_mixture_meV_per_atom": 12}, "notes_on_the_results": {"notes": ["The relaxed crystal is itself among the listed phases, one from Alexandria.", "The magnetic order is undecided, since the lowest states are too close to rank with confidence."]}, "run_times": {"relaxation_and_ground_state": ["The learned potential PET-OMat, first guess at the structure, which DFT may not use (16 atoms): 12 s on 4 vCPUs (AMD EPYC).", "r²SCAN single point, 37 runs: from 11 s (16 atoms, 196 k-points, light settings) to 5.8 min (32 atoms, 676 k-points, spin-polarised) on 4 vCPUs, summing to 58 min.", "r²SCAN single point, 2 runs (spin-polarised, light settings): 13 s (16 atoms, 196 k-points) and 1.8 min (32 atoms, 100 k-points) on 16 vCPUs (AMD EPYC).", "r²SCAN single point, 3 runs (spin-polarised): from 4 s (16 atoms, 1,176 k-points) to 5 s (32 atoms, 100 k-points, light settings) on one H100 GPU, summing to 15 s.", "r²SCAN relaxation (16 atoms, 256 k-points, spin-polarised, 5 steps): 93 s on 4 vCPUs (Intel Xeon 6975P-C).", "r²SCAN single point, with its SCF unconverged (32 atoms, 100 k-points, spin-polarised, light settings): 13 min on 4 vCPUs (AMD EPYC 9R45).", "r²SCAN single point (32 atoms, 100 k-points, spin-polarised, light settings): 2.6 min on one H100 GPU.", "r²SCAN single point (32 atoms, 100 k-points, spin-polarised, light settings): 13 min on 4 vCPUs (Intel Xeon 6975P-C).", "r²SCAN single point with band energies (32 atoms, 676 k-points, bands at 96 k-points, spin-polarised): 2.1 min on 16 vCPUs (AMD EPYC).", "Together these used 6.8 vCPU-hours and 2.8 min of an H100."]}}